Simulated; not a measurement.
{"formula": "Sn3AsTe2", "space_group": "C2/c", "property": "orbital make-up of the electronic states", "method": {"name": "r²SCAN+rVV10, with Löwdin's projections of the states", "program": "our DFT code", "known_error": "In our tests on 61 crystals, our DFT code and VASP agreed within 0.05 eV on a centre and 1 point on a share nine times in ten, but another choice of orbitals often changes a share by 10 to 60% of itself, and typically moves a centre by 0.1 eV, or by 0.3 for an early metal's d and 0.7 for a metal's p."}, "notes": ["Our DFT code projects the states on free atoms' orbitals, made orthogonal by Löwdin's method, and our own script averages over energy, so counts and shares are approximate.", "A shell's centre is the mean energy of the middle 80% of its filled states, over all its element's atoms, and its marks are the means around their 10% and 90% points. Its count includes its share of the bonds, so a formally empty shell has one too.", "Energies are from the Fermi level, and states are counted down to −17 eV. A shell may have gaps between its marks, so its centre is a mean and needn't be a level. Weight in a distant band can pull a mark far out, and the centre too.", "Densities of states are of both spins, and are converged to about 5%, except beside narrow peaks and in dips. Those at the Fermi level are averaged over about 0.1 eV, so beside a steep edge they take in its tail.", "The rest of the states lies in shells that aren't named, such as most elements' outer s, or in no orbital, as between the atoms.", "These states are calculated without spin–orbit coupling, which would split Sn 5p and Te 5p."], "structure": {"cell": {"a": 13.788, "b": 6.1, "c": 8.602, "beta": 108.09}, "sites": [["Sn", "4e", 0, 0.0177, 0.25], ["Sn", "8f", 0.1464, 0.4979, 0.073], ["As", "4e", 0, 0.4882, 0.25], ["Te", "8f", 0.1719, 0.0027, 0.586]], "relaxed_in": "r²SCAN+rVV10", "starting_structure": "a calculated one from the Alexandria database"}, "values": {"filled_shells": {"Sn 5s": {"electrons_per_atom": 1.8, "centre_eV": -6.33, "lower_mark_eV": -9.9, "upper_mark_eV": -1.1}, "Sn 5p": {"electrons_per_atom": 2.0, "centre_eV": null, "lower_mark_eV": null, "upper_mark_eV": -1.0}, "As 4s": {"electrons_per_atom": 1.7, "centre_eV": -10.67, "lower_mark_eV": -12.1, "upper_mark_eV": -5.5}, "As 4p": {"electrons_per_atom": 3.6, "centre_eV": -2.98, "lower_mark_eV": -7.2, "upper_mark_eV": -0.7}, "Te 5s": {"electrons_per_atom": 1.8, "centre_eV": -11.44, "lower_mark_eV": -12.5, "upper_mark_eV": -7.0}, "Te 5p": {"electrons_per_atom": 4.2, "centre_eV": -3.03, "lower_mark_eV": -6.6, "upper_mark_eV": -0.9}}, "states_at_the_fermi_level_per_eV_per_atom": 0.47, "mean_states_per_eV_per_atom_in_ranges_from_the_fermi_level": {"−1.5 to 0 eV": 0.47, "−0.3 to 0 eV": 0.5, "0 to 0.3 eV": 0.38, "0 to 1.5 eV": 0.27}, "shares_at_the_fermi_level_percent": {"Te 5p": 32, "Sn 5s": 22, "Sn 5p": 21, "As 4p": 20, "As 4s": 1, "Te 5s": 1, "the rest": 3}, "states_at_the_fermi_level_per_eV_per_atom_of_its_element": {"Sn 5s": 0.2, "Sn 5p": 0.2, "As 4s": 0.038, "As 4p": 0.55, "Te 5s": 0.019, "Te 5p": 0.45}}, "ground_state": {"method": "r²SCAN+rVV10", "program": "our DFT code", "energy_above_hull_meV_per_atom": 43, "magnetic_order": "none"}, "notes_on_the_results": {"notes": ["Part of Sn 5p lies far down, among the s bands, which pull its lower mark down to −11.2 eV, and can pull its centre too, which comes out at −3.92 eV, so neither is given as a value.", "Within 1.5 eV of the Fermi level the density of states, per eV and atom and averaged over about 0.1 eV, is highest (0.72) at the lower end of that range. Within 1.5 eV of the Fermi level it is lowest (0.010) at +0.80 eV."]}, "run_times": {"this_property": ["Our DFT code, r²SCAN+rVV10 single point with density of states (12 atoms, 245 k-points, 1,152-point k-mesh for the density of states): 62 s on 16 vCPUs (AMD EPYC)."]}}